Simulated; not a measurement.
{"formula": "Gd7Rh3", "space_group": "P6_3mc", "property": "orbital make-up of the electronic states", "method": {"name": "r²SCAN, with Löwdin's projections of the states", "program": "our DFT code", "known_error": "In our tests on 61 crystals, our DFT code and VASP agreed within 0.05 eV on a centre and 1 point on a share nine times in ten, but another choice of orbitals often changes a share by 10 to 60% of itself, and typically moves a centre by 0.1 eV, or by 0.3 for an early metal's d and 0.7 for a metal's p."}, "notes": ["Our DFT code projects the states on free atoms' orbitals, made orthogonal by Löwdin's method, and our own script averages over energy, so counts and shares are approximate.", "A shell's centre is the mean energy of the middle 80% of its filled states, over all its element's atoms, and its marks are the means around their 10% and 90% points. Its count includes its share of the bonds, so a formally empty shell has one too.", "r²SCAN puts Gd's filled 4f states about 3 eV too high, and its empty ones too low.", "Energies are from the Fermi level, and states are counted down to −12 eV, or −17 for Gd 5d. A shell may have gaps between its marks, so its centre is a mean and needn't be a level. Weight in a distant band can pull a mark far out, and the centre too.", "Densities of states are of both spins, and are converged to about 5%, except beside narrow peaks and in dips. Those at the Fermi level are averaged over about 0.1 eV, so beside a steep edge they take in its tail.", "The rest of the states lies in shells that aren't named, such as most elements' outer s, or in no orbital, as between the atoms. Most metals' empty p shells aren't projected on, so their neighbours' counts and shares take in part of that weight.", "The d shell of Gd is wide enough to take in part of the neighbours' states, so its weight in the filled states and at the Fermi level can be too high.", "These states are calculated without spin–orbit coupling, which would split Gd 4f.", "The remaining notes are on the crystal's structure and ground state.", "r²SCAN can choose the wrong magnetic order in a metal."], "values": {"filled_shells": {"Gd 5d": {"electrons_per_atom": 2.1, "centre_eV": -1.76, "lower_mark_eV": -3.2, "upper_mark_eV": -0.2}, "Gd 4f": {"electrons_per_atom": 7.0, "centre_eV": -5.39, "lower_mark_eV": -5.5, "upper_mark_eV": -5.2}, "Rh 4d": {"electrons_per_atom": 8.4, "centre_eV": -2.57, "lower_mark_eV": -3.2, "upper_mark_eV": -1.8}}, "states_at_the_fermi_level_per_eV_per_atom": 0.78, "mean_states_per_eV_per_atom_in_ranges_from_the_fermi_level": {"−1.5 to 0 eV": 0.65, "−0.3 to 0 eV": 0.84, "0 to 0.3 eV": 0.76, "0 to 1.5 eV": 1.22}, "shares_at_the_fermi_level_percent": {"Gd 5d": 71, "Rh 4d": 10, "Gd 4f": 1, "the rest": 18}, "states_at_the_fermi_level_per_eV_per_atom_of_its_element": {"Gd 5d": 0.79, "Gd 4f": 0.017, "Rh 4d": 0.27}}, "structure": {"cell": {"a": 9.865, "c": 6.255}, "sites": [["Gd", "2b", "1/3", "2/3", 0], ["Gd", "6c", 0.1284, 0.8716, 0.2152], ["Gd", "6c", 0.4614, 0.5386, 0.5249], ["Rh", "6c", 0.188, 0.812, 0.7683]], "relaxed_in": "r²SCAN", "starting_structure": "a calculated one from the Open Quantum Materials Database"}, "ground_state": {"method": "r²SCAN", "program": "our DFT code", "energy_above_hull_meV_per_atom": 0, "magnetic_order": "ferromagnetic"}, "notes_on_the_results": {"notes": ["Within 1.5 eV of the Fermi level the density of states, per eV and atom and averaged over about 0.1 eV, is highest (3.68) at the upper end of that range. Within 1.5 eV of the Fermi level it is lowest (0.35) at the lower end of that range."]}, "run_times": {"this_property": ["Our DFT code, r²SCAN single point with density of states (20 atoms, 96 k-points, 704-point k-mesh for the density of states, spin-polarised): 6.0 min on 16 vCPUs (AMD EPYC)."]}}